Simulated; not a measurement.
{"film": "amorphous Ga–Zn oxide (Ga:Zn = 1:2)", "defect": "an oxygen vacancy", "method": "Plane-wave PAW DFT in VASP 6.6.1, with the potentials In_d, Ga_d_GW, Zn, O and H, at 450 eV, in a periodic amorphous cell of about 72 metal atoms, made self-consistent at the one k-point (¼, ¼, ¼). Each run begins with a rough one in PBEsol, which in a charged cell gives a BRMIX warning, as it starts from neutral atoms. Every run is a single point at a structure that r²SCAN relaxed in our DFT code, in a cell that a learned potential had quenched. A defect's structure is a minimum from a search about one site. It needn't be the lowest there, nor its charge the stable one. The cell has one defect for about 100 O, and a uniform background cancels any charge. Its O are matched to the perfect film's by the least movement, which also names any vacant site, and a distance from the defect is from the nearest of that site and its H. The O K edge is the absorption of X-rays by one O's 1s electron, in the dipole approximation, as the mean of three polarisations. The cell is made self-consistent, without spin, with a whole 1s electron or half of one taken from that O and from the cell, in the meta-GGA r²SCAN or LAK. With that density held, the empty levels are found at four special k-points. A line's energy is its level, plus the cost in total energy of the whole hole in the same functional, plus one constant for each method, which puts crystalline ZnO's highest peak at 537.6 eV, the median of seven published spectra, which span 1.1 eV. Lines are Gaussians, 1 eV wide at half height, and there are no vibrations or excitations of a second electron. Everything is for 528 to 548 eV. The edge is where the cross-section first reaches 0.25 Mb, the mean energy is weighted by it, and a peak is a maximum that stands out by 3% of the highest. An initial-state shift is the depth of r²SCAN's 1s level with no hole, less the mean in the perfect cell. For that, the levels of the half of the atoms that lie furthest from the defect are aligned with the perfect cell's. The O is the hydroxyl's, or at a vacancy the one within 4 Å whose level the vacancy changes most, up or down. It's compared with the O at the same site of the perfect film. A film's spectrum would be the mean over all its O. The initial-state shifts aren't corrected for the charged defect's periodic images or background. In, Ga and Zn count as bonded to O within 2.65, 2.35 and 2.5 Å, and to H within 2.45, 2.2 and 2.25, and H to O within 1.3.", "film's_making": "The film is modelled by 7 cubic, periodic and stoichiometric cells of 156 atoms, with no surface and no hydrogen of their own. A learned potential cooled each from a melt, at 30 K/ps from 1,900 to 700 K, at no pressure. Most compositions were cooled more slowly, but those like this one then tend to crystallise. 1 more of this film's cells was dropped for beginning to crystallise. r²SCAN relaxed the cells to zero pressure, though a cube keeps a shear stress of about 1 GPa, and aged them: it put a vacancy (neutral, and +2) or a proton at each O, or a hydride beside each metal atom, relaxed, undid that and relaxed again, and kept any form that was over 0.04 eV lower with no O–O or metal–metal bond. A wider search can still find lower ones. A sputtered or ALD film isn't made so, and its structure may differ.", "known_errors": "At three sites in r²SCAN with a whole hole, a 3×3×3 mesh in place of the four k-points changed the cross-section by 1% on average, and moved the edge and peaks by at most 0.1 eV, though a faint peak can come or go. No larger cell was tried, and no second code has repeated a spectrum.", "lab_check": "Six measured peaks of crystalline β-Ga₂O₃, In₂O₃ and Mg(OH)₂ were compared with our nearest ones. On the scale that we had fixed beforehand, from the highest peaks of ZnO and MgO, r²SCAN's with a whole hole were 1.0 eV off on average, or 30% of the peaks' spacing, which misses our bar of 15%. That matched different peaks of MgO, so after seeing the spectra we set the scale here on ZnO alone. On it the miss is 0.5 eV (15%) with a whole hole in either functional, which is no fresh test. Half a hole does as well on the oxides, but gives no separate first peak in the hydroxide. The heights weren't checked, and we found no measured spectrum of a film like these or of a defect.", "series": "O K edges: oxygen vacancies in amorphous Ga–Zn oxide (Ga:Zn = 1:2)", "cell": {"name": "cell 3, site 124", "atoms_with_no_defect": "Ga24 Zn48 O84", "side_Å": 12.61, "film's_density_g/cm³": 5.14}, "charge": "+2", "metals_about_the_vacant_site_in_the_perfect_film": "GaZn3", "atoms_within_4_Å_of_the_defect_or_described_below,_by_their_numbers_in_this_cell,_xyz_in_Å": "the vacant site: 0.00 0.00 0.00; O 124: 0.58 1.61 0.85; Zn 43: 2.11 0.97 -0.19; Zn 24: 0.28 0.53 2.36; O 111: 1.78 -0.20 -1.95; Zn 34: -2.32 -0.13 1.37; O 149: -1.13 -0.85 2.56; Ga 17: 0.70 -1.67 -2.33; O 74: 0.38 -2.81 -0.91; O 97: -0.14 1.90 -2.66; O 90: -2.73 1.35 -1.64; O 76: -2.48 1.79 1.63; Ga 11: 0.79 3.41 0.38; Zn 52: -2.41 2.68 -0.18; Ga 14: 1.38 1.16 -3.25; O 137: -0.66 -1.38 -3.41; O 122: 2.75 -2.45 0.78; O 110: -3.67 -0.91 0.38; O 93: 2.34 2.97 -0.58; O 128: 3.80 0.28 0.33; O 133: 1.71 0.08 3.55", "O": "atom 76", "is": "the most changed O within 4 Å", "neighbours_(and_how_many_O_each_metal_has)": "Zn at 1.94 Å (3 O), Ga at 1.95 Å (4 O), Zn at 2.02 Å (4 O), Zn at 2.14 Å (5 O)", "from_the_defect_Å": 3.47, "in_the_perfect_film": "Ga at 1.97 Å (5 O), Zn at 1.97 Å (4 O), Zn at 1.99 Å (4 O), Zn at 2.08 Å (5 O)", "moved_from_there_Å": 0.14, "initial-state_shift_in_r²SCAN_eV": 0.65, "of_which_the_change_from_the_perfect_film_eV": 0.43, "absorption_in_the_perfect_film": {"cross-section_in_Mb_at_every_0.5_eV_from_528_eV": {"r²SCAN, whole hole": "0.00 0.00 0.00 0.00 0.00 0.00 0.01 0.04 0.12 0.30 0.51 0.72 0.95 1.17 1.34 1.25 1.01 0.90 0.84 0.79 0.74 0.64 0.54 0.50 0.47 0.43 0.38 0.39 0.40 0.39 0.38 0.37 0.39 0.43 0.41 0.38 0.36 0.38 0.41 0.41 0.41", "r²SCAN, half a hole": "0.00 0.00 0.00 0.00 0.00 0.01 0.03 0.09 0.19 0.30 0.42 0.57 0.75 1.05 1.31 1.30 1.20 1.16 1.20 1.15 0.96 0.76 0.69 0.69 0.64 0.52 0.49 0.52 0.53 0.49 0.44 0.46 0.51 0.50 0.46 0.43 0.42 0.45 0.46 0.47 0.46", "LAK, whole hole": "0.00 0.00 0.00 0.00 0.00 0.00 0.01 0.05 0.14 0.32 0.51 0.70 0.93 1.17 1.33 1.19 0.97 0.87 0.81 0.76 0.71 0.60 0.51 0.49 0.45 0.40 0.37 0.38 0.39 0.39 0.37 0.35 0.38 0.42 0.40 0.37 0.36 0.38 0.39 0.40 0.41"}, "peaks_in_eV_(and_Mb)": {"r²SCAN, whole hole": "535.1 (1.35), 544.5 (0.43)", "r²SCAN, half a hole": "535.2 (1.34), 537.1 (1.20), 541.8 (0.53), 544.1 (0.52)", "LAK, whole hole": "535.0 (1.33), 544.5 (0.42)"}, "edge_eV": {"r²SCAN, whole hole": 532.38, "r²SCAN, half a hole": 532.26, "LAK, whole hole": 532.31}, "mean_energy_eV": {"r²SCAN, whole hole": 538.64, "r²SCAN, half a hole": 538.92, "LAK, whole hole": 538.61}}, "absorption_with_the_defect": {"cross-section_in_Mb_at_every_0.5_eV_from_528_eV": {"r²SCAN, whole hole": "0.00 0.00 0.00 0.00 0.00 0.00 0.01 0.04 0.12 0.38 0.76 1.02 1.06 0.92 0.85 0.92 1.04 1.04 0.86 0.79 0.87 0.82 0.66 0.49 0.41 0.38 0.37 0.33 0.31 0.32 0.37 0.42 0.40 0.40 0.44 0.44 0.45 0.43 0.41 0.37 0.32", "r²SCAN, half a hole": "0.00 0.00 0.00 0.00 0.00 0.00 0.02 0.08 0.22 0.42 0.65 0.86 0.92 0.86 0.87 1.03 1.23 1.18 1.04 1.12 1.17 1.04 0.84 0.68 0.57 0.52 0.46 0.41 0.40 0.44 0.49 0.47 0.46 0.50 0.52 0.54 0.52 0.49 0.46 0.40 0.34", "LAK, whole hole": "0.00 0.00 0.00 0.00 0.00 0.00 0.01 0.05 0.17 0.46 0.79 0.93 0.93 0.85 0.89 1.01 1.07 0.96 0.78 0.78 0.85 0.77 0.59 0.46 0.39 0.37 0.36 0.32 0.30 0.32 0.36 0.39 0.38 0.39 0.44 0.44 0.45 0.43 0.40 0.35 0.31"}, "peaks_in_eV_(and_Mb)": {"r²SCAN, whole hole": "533.8 (1.08), 536.2 (1.07), 538.1 (0.87), 546.0 (0.45)", "r²SCAN, half a hole": "533.9 (0.93), 536.1 (1.25), 537.9 (1.17), 545.6 (0.54)", "LAK, whole hole": "533.7 (0.95), 535.9 (1.07), 538.0 (0.85), 545.9 (0.45)"}, "edge_eV": {"r²SCAN, whole hole": 532.29, "r²SCAN, half a hole": 532.09, "LAK, whole hole": 532.17}, "mean_energy_eV": {"r²SCAN, whole hole": 538.6, "r²SCAN, half a hole": 538.85, "LAK, whole hole": 538.57}}, "change_from_the_perfect_film_eV": {"edge": {"r²SCAN, whole hole": -0.09, "r²SCAN, half a hole": -0.17, "LAK, whole hole": -0.14}, "mean energy": {"r²SCAN, whole hole": -0.04, "r²SCAN, half a hole": -0.06, "LAK, whole hole": -0.04}}, "run_times": ["r²SCAN ground state, with core levels and field gradients, in VASP, 2 runs (155 to 156 atoms): 326 to 485 s each on 16 vCPUs (AMD EPYC, Intel Xeon).", "r²SCAN single point with a core hole, and its absorption at that density, in VASP, 2 runs (155 to 156 atoms): 1,504 to 2,197 s each on 16 vCPUs (Intel Xeon).", "r²SCAN single point with half a core hole, and its absorption at that density, in VASP, 2 runs (155 to 156 atoms): 1,194 to 2,851 s each on 16 vCPUs (AMD EPYC, Intel Xeon).", "LAK single point with a core hole, and its absorption at that density, in VASP, 2 runs (155 to 156 atoms): 1,954 to 2,071 s each on 16 vCPUs (AMD EPYC).", "LAK ground state, with core levels and field gradients, in VASP, 2 runs (155 to 156 atoms): 545 to 611 s each on 16 vCPUs (AMD EPYC, Intel Xeon)."]}